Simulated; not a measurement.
{"formula": "NiPt2F8", "space_group": "C2/m", "property": "relaxed structure and formation energy", "method": {"name": "r²SCAN+U (U = 2.4 eV on Ni)", "program": "our DFT code", "known_error": "On oxides and halides with a U in our tests, it missed measured formation enthalpies by 0.03 eV per atom and volumes by 1% on average. Its competing phases and elements may have used any of our builds. Put on one zero, their energies agreed within 0.13 meV per atom in nine of ten, but about one magnetic run in fifty ended in another state."}, "notes": ["DFT took every step of the relaxation. No distortion of lower symmetry was looked for, except any that an order of spins or orbitals brings, so the crystal may be unstable against one.", "The values with spin–orbit coupling rest on a further run, with no atom moved and the spins started along c. All the others leave it out. In our tests on six compounds, our DFT code and VASP differed by 0.01 eV per atom on average in the coupling's effect on the formation energy.", "The hull is built from a list of measured and predicted phases of these elements, in the same method. Most of those were relaxed by a learned potential and then loosely by DFT, which in a few left the potential's cell as it was.", "The energies of the metals with a U, and of O₂, F₂ and Cl₂, each have a shift that is fitted to measured formation enthalpies.", "In our tests on fluorides of Cr and Co, the method favoured the metal's higher valence by about 0.2 eV per metal atom, which bears on the energy above the hull.", "A label such as F1 counts that element's sites, in the structure's order.", "The formation energy is relative to Ni's fitted energy, fcc Pt and F₂'s fitted energy.", "Our list of phases has no other structure of this formula, so none was compared.", "Its gap is called direct or indirect in the zone of the magnetic cell, which is twice as large as the crystal's primitive cell and folds its bands.", "The magnetic orders were compared without spin–orbit coupling, which is strong on Pt, and can change which is lowest.", "r²SCAN+U can choose the wrong magnetic order, or give one to a crystal that really has none."], "caution": "Some of these results are doubtful; see the notes after them.", "structure": {"cell": {"a": 8.979, "b": 6.615, "c": 4.713, "beta": 95.99}, "sites": [["Ni", "2a", 0, 0, 0], ["Pt", "4i", 0.374, 0, 0.7487], ["F", "4i", 0.1567, 0, 0.7387], ["F", "4i", 0.4033, 0, 0.2537], ["F", "8j", 0.1234, 0.2036, 0.242]], "relaxed_in": "r²SCAN+U (U = 2.4 eV on Ni)", "before_relaxation": {"source": "a calculated one from the Alexandria database", "space_group": "C2/m", "cell": {"a": 9.189, "b": 6.718, "c": 4.719, "beta": 93.51}, "sites": [["Ni", "2a", 0, 0, 0], ["Pt", "4i", 0.3798, 0, 0.7552], ["F", "4i", 0.1653, 0, 0.7426], ["F", "4i", 0.3999, 0, 0.2594], ["F", "8j", 0.117, 0.2042, 0.2401]]}}, "values": {"formation_energy_eV_per_atom": -1.571, "energy_above_hull_meV_per_atom": 111, "band_gap_eV": 1.15, "gap_is_direct": false, "least_direct_gap_eV": 1.25, "density_g_per_cm3": 7.17, "volume_Å3_per_atom": 12.65, "magnetic_order": "antiferromagnetic", "kind_of_order_is_decided_in_this_method": true, "net_moment_μB_per_formula_unit": 0.0, "formation_energy_with_spin_orbit_eV_per_atom": -1.589, "band_gap_with_spin_orbit_eV": 1.06, "dimensions_of_bonding": 3, "is_polar": false, "nearest_neighbours_Å": {"Pt–F": 1.95, "Ni–F": 1.96}, "neighbours": {"Ni": "6 F (2 at 1.96 and 4 at 2.02 Å) [NiF₆ octahedron, angles 84 to 96°]", "Pt": "6 F (4 at 1.95 to 2.00 and 2 at 2.37 Å)", "F1": "1 Pt at 1.95 Å and 1 Ni at 1.96 Å (Pt–F–Ni 140°)", "F2": "3 Pt (1 at 2.00 and 2 at 2.37 Å)", "F3": "1 Pt at 1.96 Å and 1 Ni at 2.02 Å (Pt–F–Ni 133°)"}, "shortest_distances_of_other_pairs_Å": {"Pt–Pt": 3.1, "Ni–Pt": 3.65}, "lowest_mixture_of_other_formulas": [{"formula": "NiPtF6", "space_group": "R-3", "share_of_atoms": 0.727, "formation_energy_eV_per_atom": -1.857, "structure_is_from": "the Materials Project"}, {"formula": "PtF4", "space_group": "Fdd2", "share_of_atoms": 0.227, "formation_energy_eV_per_atom": -1.457, "structure_is_from": "the Materials Project"}, {"formula": "Pt", "share_of_atoms": 0.045}], "energy_above_that_mixture_meV_per_atom": 111, "lower_form_from_a_second_start": {"space_group": "C2/m", "cell": {"a": 8.3, "b": 6.714, "c": 5.402, "beta": 95.97}, "sites": [["Ni", "2a", 0, 0, 0], ["Pt", "4i", 0.4397, 0, 0.7746], ["F", "4i", 0.2279, 0, 0.8984], ["F", "4i", 0.3563, 0, 0.38], ["F", "8j", 0.0639, 0.2099, 0.2461]]}}, "notes_on_the_results": {"notes": ["Through its 6 F, Ni shares corners with 6 Pt. Through its 6 F, Pt shares edges with 2 Pt, and corners with 3 Ni and 2 Pt (Pt–F–Pt 167°).", "Started from a learned potential's guess instead, DFT relaxes the crystal into another form, with space group C2/m and 13.61 Å³ per atom, which is 103 meV per atom lower, and which the energy above the hull doesn't count. That form is antiferromagnetic, with moments of up to 1.73 μB within atomic spheres.", "Neighbours in that form: Ni has 6 F (4 at 1.97 and 2 at 2.02 Å) [NiF₆ octahedron]. Pt has 5 F at 1.94 to 2.17 Å and 1 Pt at 2.54 Å. F1 has 1 Pt at 1.94 Å and 1 Ni at 2.02 Å (Pt–F–Ni 176°). F2 has 2 Pt at 1.96 and 2.17 Å (102° apart). F3 has 1 Pt at 1.95 Å and 1 Ni at 1.97 Å (Pt–F–Ni 132°). The shortest Ni–Pt distance is 3.59 Å.", "The other values and the later notes are of the crystal, and not of that form.", "In its magnetic order, a distortion strains the crystal by up to 0.3%, which is averaged out in the structure that is given.", "Occupations of the d shells' natural orbitals, out of 1 for each spin, with U = 2.4 eV on Ni: Ni, majority 1.00 × 3, 0.99 × 2 and minority 1.00 × 2, 0.99, 0.10 × 2.", "The crystal has moments on Pt, which has no U, and in our tests on such compounds the gap in r²SCAN+U was typically a third of HSE06's."]}, "run_times": {"relaxation_and_ground_state": ["The learned potential PET-OMat, first guess at the structure, which DFT may not use (11 atoms): 12 s on 4 vCPUs (AMD EPYC).", "Our DFT code, r²SCAN+U single point, 13 runs: from 7 s (11 atoms, 75 k-points, light settings) to 19 s (22 atoms, 36 k-points, spin-polarised, light settings) on 4 vCPUs (AMD EPYC), summing to 2.9 min.", "Our DFT code, r²SCAN+U single point, 25 runs (spin-polarised): from 8 s (11 atoms, 200 k-points, light settings) to 27 s (22 atoms, 168 k-points) on 16 vCPUs (AMD EPYC), summing to 6.1 min.", "Our DFT code, r²SCAN+U relaxation, 5 runs (spin-polarised): from 12 s (11 atoms, 72 k-points, 7 steps) to 55 s (11 atoms, 720 k-points, 7 steps) on 16 vCPUs (AMD EPYC), summing to 2.1 min.", "Our DFT code, r²SCAN+U search for the lowest filling of the orbitals (11 atoms, 3×3×3 k-mesh, spin-polarised, light settings): 45 s on 4 vCPUs (AMD EPYC).", "Our DFT code, r²SCAN+U single point with band energies, 4 runs (22 atoms, spin-polarised): from 10 s (24 k-points, bands at 15 k-points) to 40 s (168 k-points, bands at 151 k-points) on 16 vCPUs (AMD EPYC), summing to 1.8 min.", "Our DFT code, r²SCAN+U+SOC single point with band energies (22 atoms, 24 k-points, bands at 15 k-points): 36 s on 16 vCPUs (AMD EPYC).", "Together these used 3.1 vCPU-hours."]}}